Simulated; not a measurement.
{"formula": "Ca2RhGa12", "space_group": "P4/mmm", "property": "optical response and colour of a metal", "method": {"name": "r²SCAN", "program": "dft", "known_error": "In our tests on 21 metals, its reflectance near 633 nm missed the measured one by 4 percentage points in the median, but by 19 to 28 in copper, TiN and AuAl₂, and in an earlier test by 38 in VN."}, "notes": ["The spectrum is that of independent particles, without local fields or spin–orbit coupling. The free electrons' damping isn't calculated, but taken as 0.1 eV. The transitions between bands are smeared by 0.1 eV, and their lifetimes, which would smooth peaks and dips, are left out.", "A reflectance is a flat surface's at normal incidence, and the colour is that of its mirror reflection in daylight. They and ε are means over polarisations. The film is free-standing and has that mean ε, and the sunlight is AM1.5G. The sphere is far smaller than the wavelength, and a value for a range is a mean over photon energy. The dip is the lowest clear local minimum from 390 to 750 nm, and its place is only rough.", "The lowest plasmon is taken as the first energy at which ε₁ rises through zero with an ε₂ under 2, or under 5 if that zero is sharp. The strongest peak of energy loss can lie far higher. Over 8 eV ε₁ often grazes zero, so the plasmon can be many eV wide, and another zero could have counted. Its energy hasn't been tested against measurement."], "structure": {"cell": {"a": 4.224, "c": 16.067}, "sites": [["Ca", "2g", 0, 0, 0.2471], ["Rh", "1a", 0, 0, 0], ["Ga", "2h", 0.5, 0.5, 0.1832], ["Ga", "2h", 0.5, 0.5, 0.3348], ["Ga", "4i", 0, 0.5, 0.0867], ["Ga", "4i", 0, 0.5, 0.4234]], "relaxed_in": "r²SCAN", "starting_structure": "a calculated one from the Alexandria database"}, "values": {"unscreened_plasma_energy_of_free_electrons_eV": 5.01, "least_unscreened_plasma_energy_over_polarisations_eV": 2.58, "polarisation_of_plasmon_and_onset": "across c", "lowest_plasmon_eV": 13.94, "interband_onset_eV": null, "reflectance_percent": {"450 nm": 63, "550 nm": 61, "633 nm": 57, "650 nm": 56}, "permittivity_at_633_nm": {"ε1": 2.9, "ε2": 28}, "dip_in_reflectance": {"wavelength_nm": 660, "reflectance_percent": 56}, "interband_ε2": {"0.5 eV": 48, "0.75 eV": 41, "1 eV": 34, "1.25 eV": 29, "1.5 eV": 27, "2 eV": 28, "3 eV": 17, "5 eV": 6.2}, "colour_CIELAB": {"L*": 82, "a*": -3, "b*": -1, "C*": 3}, "sunlight_absorbed_by_an_opaque_piece_percent": 36, "daylight_through_a_10_nm_film_percent": 15, "width_of_hyperbolic_range_eV": 0.0, "absorption_of_a_small_sphere_in_water_um2_per_um3": {"400 to 700 nm": 12, "700 to 1350 nm": 4.8}, "mean_interband_ε2_from_800_to_2500_nm": 35}, "ground_state": {"method": "r²SCAN", "program": "dft", "energy_above_hull_meV_per_atom": 15, "magnetic_order": "none"}, "notes_on_the_results": {"notes": ["The free electrons' plasma energy is 5.01 eV (5.9 across c and 2.6 along c). The plasmon is given for light polarised across c, where the crystal conducts best. That polarisation's ε₁ first rises through zero at 1.81 eV, but with an ε₂ of 23 that is too damped to count as a plasmon. The lowest zero that is sharp, or has little loss, is the plasmon at 13.94 eV.", "For light polarised across c, the ε₂ of the transitions between bands is already over 1 at 0.3 eV, the lowest energy that is looked at, so no onset is given. A clear window, in which it stays under 1 just above the plasmon, is looked for only where the plasmon lies under 5 eV.", "At 633 nm, depending on the polarisation, it reflects 58% across c and 56% along c, a contrast of 2 points.", "The absorption of a small sphere of it in water has no strong, clear peak between 0.5 and 5 eV, but rises to 78 μm² per μm³ by 5 eV. The sphere's plasmon needs ε₁ near −3.5 and a small ε₂.", "From 0.37 eV to 1.03 eV, ε₁ is negative for one polarisation and positive for another, and that is the widest of several such stretches. But to count as hyperbolic it has to be larger in size than ε₂ in both, and no such range is 0.05 eV wide. Within that stretch it comes nearest at 0.66 eV, where ε is −63 + 47i across c and 24 + 59i along c.", "The remaining notes are on the crystal's structure and ground state.", "The crystal's relaxation began in space group P4/nbm with 30 atoms in the primitive cell, and ended within 0.03 Å of the higher symmetry of space group P4/mmm."]}, "run_times": {"this_property": ["r²SCAN single point with independent-particle optics (15 atoms, 200 k-points, 197 bands, k·p interpolation between the k-points): 2.2 min on 4 vCPUs (Intel Xeon)."]}}